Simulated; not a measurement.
{"formula": "IrP3O9", "space_group": "P-1", "property": "elastic stiffness", "method": {"name": "r²SCAN, from the stresses under strains of about 1% with the atoms relaxed, at 0 K", "program": "dft", "known_error": "In our tests of r²SCAN on semiconductors and insulators without moments, the bulk modulus was typically 6% from the measured one (167 crystals), and the shear modulus 4%, mostly too high (57)."}, "notes": ["The constants are the independent ones, in Voigt's notation, with x along a and y in the plane of a and b.", "The first three moduli are a polycrystal's, as Hill's means of Reuss's and Voigt's bounds, and they give the sound speeds and the Debye temperature. The hydrostatic bulk modulus is a single crystal's, in the limit of zero pressure. The minimum conductivity is Cahill's estimate of what vibrations alone would carry in the same solid fully disordered, at high temperature, and isn't the crystal's.", "An elastically stable crystal can still have unstable vibrations.", "The values leave out spin–orbit coupling.", "The remaining notes are on the crystal's structure and ground state.", "In our tests on compounds of Rh, Ir, Pd, Pt or Au with oxygen or a halogen, the gap in r²SCAN was typically 30 to 50% narrower than HSE06's, which may itself be too wide.", "With spin–orbit coupling a gap in r²SCAN is usually too narrow, so it needn't be nearer the real one than the gap without."], "caution": "Some of these results are doubtful; see the notes after them.", "values": {"bulk_modulus_GPa": 25.6, "shear_modulus_GPa": 29.7, "young_modulus_GPa": 64.3, "poisson_ratio": 0.08, "elastically_stable": true, "elastic_constants_GPa": {"C11": 71.8, "C12": 10.5, "C13": 22.8, "C22": 47.9, "C23": 4.5, "C33": 62.8, "C44": 57.6, "C55": 49.3, "C66": 19.0, "C14": -17.6, "C15": -6.3, "C16": -2.3, "C24": -6.0, "C25": -12.6, "C26": 1.6, "C34": 3.2, "C35": -13.2, "C36": -6.4, "C45": 1.8, "C46": -1.8, "C56": -9.4}, "density_g_per_cm3": 3.93, "hydrostatic_bulk_modulus_GPa": 22.6, "bulk_modulus_bounds_GPa": [22.6, 28.7], "shear_modulus_bounds_GPa": [24.7, 34.8], "universal_anisotropy_index": 2.3, "bulk_over_shear_modulus": 0.86, "young_moduli_along_x_y_z_GPa": [56.4, 43.3, 48.2], "linear_compressibilities_along_x_y_z_per_TPa": [8.55, 21.0, 14.8], "longitudinal_sound_speed_km_per_s": 4.07, "transverse_sound_speed_km_per_s": 2.75, "mean_sound_speed_km_per_s": 3.0, "debye_temperature_K": 371, "minimum_lattice_thermal_conductivity_W_per_m_K": 0.92}, "structure": {"cell": {"a": 5.012, "b": 7.053, "c": 10.382, "alpha": 98.48, "beta": 92.13, "gamma": 92.15}, "sites": [["Ir", "1a", 0, 0, 0], ["Ir", "1g", 0, 0.5, 0.5], ["P", "2i", 0.2363, 0.3076, 0.2303], ["P", "2i", 0.4767, 0.0478, 0.8202], ["P", "2i", 0.4997, 0.3349, 0.6411], ["O", "2i", 0.0858, 0.2925, 0.3505], ["O", "2i", 0.0904, 0.2688, 0.1003], ["O", "2i", 0.1873, 0.0789, 0.8429], ["O", "2i", 0.2042, 0.3538, 0.6254], ["O", "2i", 0.3297, 0.8779, 0.0689], ["O", "2i", 0.3385, 0.6613, 0.4769], ["O", "2i", 0.3807, 0.5133, 0.2387], ["O", "2i", 0.452, 0.8608, 0.3062], ["O", "2i", 0.485, 0.1721, 0.2305]], "relaxed_in": "r²SCAN", "starting_structure": "a calculated one from the Materials Project"}, "ground_state": {"method": "r²SCAN", "program": "dft", "energy_above_hull_meV_per_atom": 0, "magnetic_order": "none"}, "notes_on_the_results": {"notes": ["The crystal is so anisotropic that its polycrystal's shear modulus, and what follows from that, is only a rough guide."]}, "run_times": {"this_property": ["r²SCAN relaxation in a fixed cell for the elastic constants, 13 runs (26 atoms, 60 k-points): from 24 s (6 steps) to 39 s (7 steps) on 16 vCPUs (AMD EPYC), summing to 6.2 min."]}}